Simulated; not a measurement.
{"formula": "Mg3Ni2Sn3", "space_group": "Cmcm", "property": "Mössbauer parameters", "of": {"nucleus": "119Sn"}, "method": {"name": "r²SCAN", "program": "dft", "known_error": "In our tests its isomer shifts missed 27 measured ones by 0.12 mm/s on average, and its splittings were typically a quarter off, and too large for tin(II)."}, "notes": ["The parameters are for atoms at rest. Velocities are for the γ ray of 23.87 keV. The splitting has the sign of eQVzz, for the excited level's tabulated quadrupole moment Q of −132 mb (Stone, IAEA, INDC(NDS)-0833, 2021). A site's number counts its element's sites in the structure's order.", "The isomer shift is against CaSnO₃ or SnO₂, from the density at the nucleus by a straight line that is fitted to the measured shifts of 27 sites. How well it ranks similar crystals hasn't been tested.", "Spin–orbit coupling is left out, which can move the gradients at and beside Sn. In our tests it moved some heavy elements' by next to nothing, and Bi's in Bi₂Se₃ by over half.", "The remaining notes are on the crystal's structure and ground state.", "r²SCAN puts grey tin, the reference for Sn, about 0.1 eV per atom too far below white tin, the metal (against the real difference in Mehl et al., arXiv:2010.07168). So a metal's formation energy can be about 0.1 eV too high for each Sn atom, as our fit to measured intermetallics also finds, with a wide scatter. That changes its energy above the hull only where elemental Sn is a competing phase."], "structure": {"cell": {"a": 4.258, "b": 9.988, "c": 14.728}, "sites": [["Mg", "4c", 0, 0.1583, 0.25], ["Mg", "8f", 0, 0.4408, 0.1206], ["Ni", "8f", 0, 0.2807, 0.6119], ["Sn", "4c", 0, 0.8664, 0.25], ["Sn", "8f", 0, 0.1393, 0.0376]], "relaxed_in": "r²SCAN", "starting_structure": "a calculated one from the Alexandria database"}, "values": {"sites": {"Sn1": {"isomer_shift_mm_per_s": 1.85, "quadrupole_splitting_mm_per_s": -0.51, "Vzz_1e21_V_per_m2": 5.99, "asymmetry": 0.43, "Vzz_axis": "along a"}, "Sn2": {"isomer_shift_mm_per_s": 1.91, "quadrupole_splitting_mm_per_s": -1.14, "Vzz_1e21_V_per_m2": 13.2, "asymmetry": 0.5, "Vzz_axis": "at 74° to its shortest bond (to Ni)"}}, "mean_isomer_shift_mm_per_s": 1.89}, "ground_state": {"method": "r²SCAN", "program": "dft", "energy_above_hull_meV_per_atom": 81, "magnetic_order": "none"}, "notes_on_the_results": {"notes": ["At Sn1, a coarser mesh of k-points changes the quadrupole splitting by 0.03 mm/s.", "By Löwdin's projections, Sn1's valence shell holds 1.67 s and 3.98 p electrons, of which the p orbital along the axis of Vzz holds 1.36 electrons, and the two across it 1.31 each on average; Sn2's valence shell holds 1.59 s and 3.30 p electrons, of which the p orbital along the axis of Vzz holds 0.95 electrons, and the two across it 1.17 each on average. These counts move charge from anions to cations, so they compare only between sites with like neighbours, and to about 0.03 electron. In our tests such counts followed large changes of a gradient, but not always those of about 10%. In a few test crystals an s electron was worth about +3.6 mm/s of shift, and a p electron −0.4."]}, "run_times": {"this_property": ["r²SCAN single point with electric field gradients, 2 runs (16 atoms): 22 s (324 k-points) and 29 s (768 k-points) on 16 vCPUs.", "r²SCAN single point (16 atoms, 324 k-points): 21 s on 16 vCPUs (AMD EPYC).", "Together these used 19 vCPU-minutes."]}}